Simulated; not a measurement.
{"series": "Loss of thf from Ga(thf)Z3 as a neutral molecule, in the gas", "what_changes": "the ligand Z, which stays", "about": "These values are gathered from the members' own records, and the series may have further members that aren't given here. A pair of members is compared in the methods that have both. The methods disagree on it if two put it in opposite orders, each by more than any stated margin, and it's otherwise too close to tell if one is within that margin. Signs are counted likewise. A percentage is null where the mean size is within the margin. Agreement between methods doesn't show that they're right.", "quantities": [{"quantity": "the reaction's enthalpy at 298 K, in kJ/mol", "methods_and_checks": ["Single points, in Gaussian bases, on PBE0-D3(BJ) structures, with shared vibrational and spin–orbit terms. CCSD(T) is in a triple-zeta basis, with MP2's correction to quadruple zeta. A member may never have been made. The check that follows covers only the members that are marked as within it. On 25 measured binding enthalpies of neutral ligands (mostly CO on transition metals, and amines and ethers on group 13), ωB97M-V is off by a mean of 13 kJ/mol (12%), and misses the marks that were set beforehand."], "members": [{"member": "GaH3(thf) (Z = H)", "note": "It's within the check.", "ωB97M-V": 68.6, "PBE0-D3(BJ)": 66.1, "r²SCAN-D4": 72.7, "ωB97M(2)": 71.9, "CCSD(T)": 73.0}, {"member": "GaMe3(thf) (Z = Me)", "note": "It's within the check.", "ωB97M-V": 61.2, "PBE0-D3(BJ)": 54.8, "r²SCAN-D4": 60.8, "ωB97M(2)": 62.5, "CCSD(T)": 64.5}, {"member": "GaEt3(thf) (Z = Et)", "note": "It's within the check.", "ωB97M-V": 62.4, "PBE0-D3(BJ)": 55.1, "r²SCAN-D4": 59.9, "ωB97M(2)": 62.9, "CCSD(T)": 64.7}, {"member": "GaF3(thf) (Z = F)", "note": "It's within the check.", "ωB97M-V": 136.1, "PBE0-D3(BJ)": 130.1, "r²SCAN-D4": 137.7, "ωB97M(2)": 137.3, "CCSD(T)": 141.4}, {"member": "GaCl3(thf) (Z = Cl)", "note": "It's within the check.", "ωB97M-V": 117.7, "PBE0-D3(BJ)": 110.4, "r²SCAN-D4": 116.0, "ωB97M(2)": 120.0, "CCSD(T)": 120.2}, {"member": "GaBr3(thf) (Z = Br)", "note": "It's within the check.", "ωB97M-V": 110.0, "PBE0-D3(BJ)": 102.3, "r²SCAN-D4": 105.9, "ωB97M(2)": 112.6, "CCSD(T)": 114.7}], "agreement": {"margin": 4.0, "all methods": {"on_each_member's_sign": {"agree": 6, "disagree": 0}, "on_each_pair's_order": {"agree": 14, "disagree": 0, "too_close_to_tell": 1}}, "PBE0-D3(BJ) against ωB97M-V": {"on_each_member's_sign": {"agree": 6, "disagree": 0}, "on_each_pair's_order": {"agree": 14, "disagree": 0, "too_close_to_tell": 1}, "mean_difference": -6.2, "mean_absolute_difference_as_percent_of_the_mean_size": 6.7, "mean_absolute_difference_in_changes_between_members_as_percent_of_their_mean_size": 5.3}, "r²SCAN-D4 against ωB97M-V": {"on_each_member's_sign": {"agree": 6, "disagree": 0}, "on_each_pair's_order": {"agree": 14, "disagree": 0, "too_close_to_tell": 1}, "mean_difference": -0.5, "mean_absolute_difference_as_percent_of_the_mean_size": 2.6, "mean_absolute_difference_in_changes_between_members_as_percent_of_their_mean_size": 9.4}, "ωB97M(2) against ωB97M-V": {"on_each_member's_sign": {"agree": 6, "disagree": 0}, "on_each_pair's_order": {"agree": 14, "disagree": 0, "too_close_to_tell": 1}, "mean_difference": 1.87, "mean_absolute_difference_as_percent_of_the_mean_size": 2.0, "mean_absolute_difference_in_changes_between_members_as_percent_of_their_mean_size": 3.3}, "CCSD(T) against ωB97M-V": {"on_each_member's_sign": {"agree": 6, "disagree": 0}, "on_each_pair's_order": {"agree": 14, "disagree": 0, "too_close_to_tell": 1}, "mean_difference": 3.75, "mean_absolute_difference_as_percent_of_the_mean_size": 4.0, "mean_absolute_difference_in_changes_between_members_as_percent_of_their_mean_size": 3.9}}}, {"quantity": "the length of the bond that breaks, in Å", "methods_and_checks": ["Relaxed in PBE0-D3(BJ), in the DFT code. On 33 measured gas-phase bond lengths, PBE0-D3(BJ) is off by a mean of 0.009 Å (0.5%), and passes the marks that were set beforehand."], "members": [{"member": "GaH3(thf) (Z = H)", "PBE0-D3(BJ)": 2.124}, {"member": "GaMe3(thf) (Z = Me)", "PBE0-D3(BJ)": 2.189}, {"member": "GaEt3(thf) (Z = Et)", "PBE0-D3(BJ)": 2.177}, {"member": "GaF3(thf) (Z = F)", "PBE0-D3(BJ)": 1.978}, {"member": "GaCl3(thf) (Z = Cl)", "PBE0-D3(BJ)": 2.003}, {"member": "GaBr3(thf) (Z = Br)", "PBE0-D3(BJ)": 2.016}]}]}